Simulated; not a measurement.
{"formula": "K4Cu3MgF12", "space_group": "Cmmm", "property": "magnetic ground state among collinear orders", "method": {"name": "r²SCAN+U (U = 3 eV on Cu)", "program": "dft", "known_error": "It can choose the wrong order, or give one to a crystal that really has none, and on three antiferromagnets of divalent Cu in our tests, r²SCAN with a U made the strongest coupling 1.3 to 1.9 times the measured one. Its competing phases and elements may have used any of our builds. Put on one zero, their energies agreed within 0.13 meV per atom in nine of ten, but about one magnetic run in fifty ended in another state."}, "notes": ["The moments are spins alone, and a site's is that within a sphere whose radius is about 0.4 of its atom's shortest bond.", "A label such as Cu1 counts that element's sites, in the structure's order.", "In our tests on five chlorides and bromides, the gap in r²SCAN with a U was up to 1.5 eV too narrow. We have tested no fluoride, whose gap may be several eV too narrow."], "caution": "Some of these results are doubtful; see the notes after them.", "values": {"magnetic_order": "antiferromagnetic", "kind_of_order_is_decided_in_this_method": true, "net_moment_μB_per_formula_unit": 0.0, "site_moments_μB": {"Cu1": [0.8, -0.8], "Cu2": [0.82, -0.82], "F7": [0.03, -0.03]}, "list_of_orders": [{"order": "spins opposed in all of the Cu1–Cu1 pairs at 3.90 Å, all of the Cu2–Cu2 pairs at 3.90 Å, all of the Cu1–Cu2 pairs at 4.04 Å and all of the Cu2–Cu2 pairs at 4.12 Å", "energy_meV_per_magnetic_atom": -39}, {"order": "spins opposed in all of the Cu1–Cu1 pairs at 3.90 Å, all of the Cu2–Cu2 pairs at 3.90 Å, all of the Cu1–Cu2 pairs at 4.04 Å and half of the Cu2–Cu2 pairs at 4.12 Å", "energy_meV_per_magnetic_atom": -39}, {"order": "the ground state's order (spins opposed in all of the Cu1–Cu1 pairs at 3.90 Å, all of the Cu2–Cu2 pairs at 3.90 Å, all of the Cu1–Cu2 pairs at 4.04 Å and none of the Cu2–Cu2 pairs at 4.12 Å)", "energy_meV_per_magnetic_atom": -39}, {"order": "parallel spins", "energy_meV_per_magnetic_atom": 0}]}, "structure": {"cell": {"a": 8.318, "b": 16.063, "c": 3.881}, "sites": [["K", "8p", 0.2527, 0.3772, 0], ["Cu", "2c", 0.5, 0, 0.5], ["Cu", "4j", 0, 0.2505, 0.5], ["Mg", "2d", 0, 0, 0.5], ["F", "2a", 0, 0, 0], ["F", "2b", 0.5, 0, 0], ["F", "4f", 0.25, 0.25, 0.5], ["F", "4h", 0.2373, 0, 0.5], ["F", "4i", 0, 0.2523, 0], ["F", "4j", 0, 0.1245, 0.5], ["F", "4j", 0, 0.3798, 0.5]], "relaxed_in": "r²SCAN+U (U = 3 eV on Cu)", "starting_structure": "a calculated one from the Materials Project"}, "ground_state": {"method": "r²SCAN+U", "program": "dft", "energy_above_hull_meV_per_atom": 24}, "notes_on_the_results": {"notes": ["By their coarse meshes of k-points, the list's energies can be several meV off.", "Another structure of this formula, one from the Materials Project in space group Im-3, lies 18 meV per atom below the crystal.", "Spins are opposed in all of the Cu1–Cu1 pairs at 3.88 Å and in all of the Cu2–Cu2 pairs at 3.88 Å. The pairs that F bridges at over 140° are Cu–F–Cu at 3.88 Å (178 to 180°) and 4.01 Å (180°), all opposed; and Cu–F–Cu at 4.16 Å (180°), all parallel.", "This is the lowest state found from 14 collinear starts. The list's distances and energies, per Cu, are from rougher runs with fewer k-points, on the structure relaxed from parallel spins. With the two compared states relaxed and with the full k-points, this state lies 42 meV per Cu below parallel spins. The order that is lowest in the list has no final run to set against this one, so the pattern of the opposed spins is in doubt. The list leaves out further states, from −37 up.", "The electrons with a U may settle in several states, and this is the lowest that a search found in this cell."]}}